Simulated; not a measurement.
{"material": "amorphous SiO₂/largely crystalline HfO₂ with an oxide layer of 50% C and 50% Y", "family": "dipole layers between amorphous silica and largely crystalline hafnia", "design": {"dopant": "Y", "codopant": "C", "share": 50}, "added_cations_1e14_per_cm2": {"C": 3.63, "Y": 3.63}, "method": "Learned potentials made this structure. NEP89 quenched the two films, and PET-MAD relaxed them, and then, with every mass set to 25 u, melted the middle of the stack at 5000 K, held it at 3200 K for 4.5 ps, cooled it to 1400 K in 9 ps and then to 100 K, and relaxed it. r²SCAN at 500 eV (PAW, Γ point, dipole correction) then relaxed it for up to 12 steps, towards 0.12 eV/Å. Atoms tagged 0 stayed where the potentials put them, and those tagged 2 moved as one body. The undoped stacks' and crystalline oxides' values were calculated beforehand in the DFT code, with the same PAW files. A threshold shift is the vacuum step of a blank, which is the same stack with a layer of HfO₂, less this stack's. In trials with C alone, no chain of bonds joined the silica to the hafnia in 12 of 16 cells. The shift of such a cell is that of two separate faces with the oxide between them, and not of a bonded gate stack. About half of the carbon was free CO₂.", "check_against_measurements": "This method missed its check: for six elements, differences between mean shifts were 0.32 V off, where 0.25 was allowed and predicting no change gives 0.44. That supports a large change's direction, and not its size. The other quantities are unchecked. No measured shift was compared for C. Measured with Y alone, in other stacks: −0.14 V for 0.1 nm of its oxide, and −0.22 V for 0.7 nm (Zheng et al., IEEE Transactions on Electron Devices, 2022).", "limits": "There is no silicon channel, gate metal or fixed charge, and the layer was put at the interface by hand. The potentials have no explicit long-range electrostatics. PET-MAD's energies favour large dipoles more than r²SCAN's do, so it probably exaggerates differences between layers. The slab's free faces can set its gap. The melt's height is fixed by an assumed volume for each oxide, which the added thickness mostly repeats.", "note": "This is one small glass. Its step scatters from glass to glass by 0.6 to 1.2 V, depending on the layer, so only the mean of many is a prediction. A state's shares are as the DFT code divides it among the atoms, and another division would give other shares.", "zero_of_the_shifts": "The blank only adds HfO₂ to HfO₂, which should shift nothing, yet its vacuum step lies 0.26 ± 0.05 V from that of the stack with no layer, for an unknown cause. So the zero of these shifts is unsure by about that much, and those from the blank were mostly more negative than the measured ones.", "threshold_shift_of_all_cells_V": {"mean": -0.481, "standard_error": 0.088, "cells": 124, "mean_from_the_stack_with_no_layer": -0.215}, "r2SCAN": {"vacuum_step_hafnia_less_silica_eV": -0.206, "slab_gap_eV": 4.002, "highest_filled_state_shares": {"Si": 0.0, "O": 0.95, "Hf": 0.03, "C": 0.0, "Y": 0.02}, "lowest_empty_state_shares": {"Si": 0.27, "O": 0.67, "Hf": 0.01, "C": 0.02, "Y": 0.03}, "threshold_shift_V": -1.267, "largest_force_left_eV_per_angstrom": 0.072, "dopants": {"C": {"effective_coordination_number": 2.68, "oxygen_bond_angstrom": 1.252, "share_of_its_oxygens_on_Si": 0.09, "share_of_its_oxygens_on_Hf": 0.36}, "Y": {"effective_coordination_number": 4.32, "oxygen_bond_angstrom": 2.192, "share_of_its_oxygens_on_Si": 0.06, "share_of_its_oxygens_on_Hf": 0.59}}, "Si_O_Si_bridges": 47, "oxygens_on_one_Si": 2, "O_O_bonds": 0}, "structure_from_the_learned_potentials": {"cell_angstrom": [10.5, 10.5, 30.0], "elements": "Si Si O O O O O Si O O Si O O O Si O O O Si O O Si Si O O O O Si O O O O Si O Si O Si O Si O O O O O Si O Si Si Si O O Si Si O O O O O O Si O O O O O Si O Si Si O Si O O O O Hf O Hf Hf Hf O O O O O O Hf Hf Hf O O O Hf Hf Hf O O O O O Hf O O O O Hf Hf O O Hf O Hf O O O Hf Hf O O O Hf Hf O O Hf O Hf Hf O Hf O Hf O O O O O O O O O O O O C Y O O C O O O C O O O O Y O Y O O O O Y C", "tags": "0001110101000000110010010001101100011110110111111000000001011011000101102221221221121121121221121121222211112222121212121211112221221111111122221111111111111111111111", "positions_angstrom": [[7.484, 8.54, 6.316], [7.099, 0.85, 6.304], [1.597, 6.34, 5.974], [5.51, 0.459, 12.083], [8.118, 5.128, 12.145], [8.4, 0.073, 11.688], [4.735, 9.194, 8.982], [1.958, 9.013, 11.779], [6.748, 2.186, 5.438], [0.34, 0.971, 11.177], [2.865, 2.581, 6.441], [6.34, 3.605, 7.548], [8.898, 7.745, 6.362], [1.711, 3.65, 6.004], [1.023, 4.974, 6.615], [5.766, 0.5, 7.204], [2.818, 4.981, 12.473], [7.074, 2.751, 11.904], [5.43, 6.338, 6.079], [4.28, 2.982, 5.801], [5.414, 4.696, 12.278], [6.027, 9.98, 8.454], [9.657, 0.68, 8.134], [9.88, 3.227, 11.542], [5.428, 6.012, 7.694], [2.886, 7.628, 7.93], [1.308, 4.886, 8.217], [3.996, 3.98, 11.938], [1.656, 6.255, 10.427], [9.919, 5.189, 6.423], [6.695, 0.055, 9.803], [0.225, 5.624, 12.548], [6.574, 5.019, 8.331], [10.076, 2.051, 8.929], [5.82, 3.424, 6.008], [1.634, 3.001, 10.221], [6.801, 10.212, 11.364], [3.797, 2.442, 12.544], [1.735, 6.118, 12.049], [6.456, 7.503, 5.65], [3.634, 1.214, 10.268], [9.829, 5.222, 10.073], [7.07, 8.876, 7.864], [2.147, 7.6, 12.602], [6.805, 4.267, 11.506], [6.657, 4.709, 9.929], [9.628, 4.825, 11.617], [3.935, 0.948, 11.856], [9.848, 10.226, 10.952], [3.097, 2.569, 8.04], [2.08, 8.963, 5.844], [1.762, 10.338, 6.675], [2.645, 7.499, 6.326], [8.332, 1.097, 7.324], [2.472, 10.2, 8.118], [7.482, 9.965, 5.504], [10.321, 6.966, 8.374], [2.533, 8.78, 10.302], [4.007, 6.961, 5.636], [0.59, 5.867, 9.285], [10.003, 2.187, 15.967], [2.395, 1.121, 5.92], [9.56, 10.06, 9.349], [3.987, 3.806, 10.307], [0.201, 0.15, 7.004], [9.241, 6.435, 7.253], [7.943, 5.784, 7.944], [0.18, 2.37, 10.413], [3.154, 8.936, 8.852], [0.299, 9.096, 11.655], [3.094, 2.629, 9.63], [5.884, 4.93, 5.352], [5.615, 4.15, 22.632], [5.617, 7.651, 22.625], [8.142, 0.657, 22.826], [7.999, 9.179, 19.239], [8.14, 7.655, 22.823], [4.358, 0.65, 24.209], [2.93, 2.547, 18.972], [9.608, 4.153, 24.221], [2.888, 7.647, 22.816], [1.407, 7.491, 19.005], [3.92, 7.427, 18.772], [0.368, 0.663, 22.628], [8.574, 3.606, 15.029], [1.56, 2.44, 20.953], [4.36, 4.148, 24.215], [7.74, 5.828, 18.905], [0.876, 0.82, 17.17], [5.648, 2.402, 24.589], [6.859, 2.537, 20.945], [0.364, 4.151, 22.638], [9.608, 7.654, 24.21], [2.664, 9.109, 18.941], [0.27, 4.012, 20.554], [3.209, 2.396, 24.644], [10.176, 9.986, 15.857], [10.023, 1.254, 18.647], [0.4, 9.405, 24.572], [2.043, 9.681, 17.186], [1.777, 9.401, 23.105], [0.366, 7.649, 22.627], [2.892, 0.654, 22.819], [3.21, 9.398, 24.63], [1.248, 5.892, 20.988], [0.371, 0.725, 20.485], [5.376, 4.138, 20.5], [9.067, 7.196, 19.618], [8.459, 5.908, 24.643], [9.612, 0.654, 24.212], [5.619, 0.661, 22.63], [1.773, 2.401, 23.118], [4.237, 4.574, 15.611], [5.648, 9.402, 24.577], [4.17, 2.568, 20.692], [7.024, 5.903, 23.114], [8.247, 2.435, 19.317], [8.14, 4.154, 22.835], [4.095, 4.381, 18.686], [3.21, 5.903, 24.64], [0.194, 7.774, 20.562], [7.027, 9.405, 23.113], [4.679, 1.684, 18.304], [9.598, 9.572, 20.414], [5.327, 7.687, 20.417], [7.339, 0.601, 19.029], [4.357, 7.648, 24.204], [1.772, 5.898, 23.117], [8.461, 9.404, 24.641], [2.786, 5.861, 19.392], [0.399, 5.905, 24.589], [7.024, 2.404, 23.12], [8.894, 9.016, 17.386], [6.692, 3.947, 18.878], [1.968, 0.662, 19.177], [6.038, 2.131, 15.154], [6.798, 9.234, 20.951], [6.728, 5.863, 20.828], [9.539, 2.316, 20.86], [2.16, 2.265, 17.095], [8.461, 2.403, 24.648], [5.648, 5.902, 24.581], [0.4, 2.4, 24.592], [2.889, 4.15, 22.832], [8.95, 2.863, 16.065], [8.367, 6.093, 15.068], [2.142, 5.554, 15.726], [6.636, 7.672, 18.87], [3.179, 5.06, 15.672], [6.725, 8.661, 11.975], [7.628, 5.795, 16.924], [4.272, 9.444, 20.195], [7.044, 8.64, 13.32], [7.208, 9.744, 13.897], [9.502, 7.881, 15.567], [8.16, 2.812, 17.093], [1.576, 4.203, 19.042], [5.47, 0.771, 20.326], [9.197, 4.411, 19.37], [7.393, 1.704, 13.788], [1.555, 9.346, 20.913], [2.863, 10.282, 12.366], [7.135, 7.5, 13.834], [4.129, 5.894, 20.856], [5.663, 3.053, 17.008], [9.538, 8.965, 16.257]]}, "structure_after_r2SCAN": {"cell_angstrom": [10.5, 10.5, 30.0], "elements": "Si Si O O O O O Si O O Si O O O Si O O O Si O O Si Si O O O O Si O O O O Si O Si O Si O Si O O O O O Si O Si Si Si O O Si Si O O O O O O Si O O O O O Si O Si Si O Si O O O O Hf O Hf Hf Hf O O O O O O Hf Hf Hf O O O Hf Hf Hf O O O O O Hf O O O O Hf Hf O O Hf O Hf O O O Hf Hf O O O Hf Hf O O Hf O Hf Hf O Hf O Hf O O O O O O O O O O O O C Y O O C O O O C O O O O Y O Y O O O O Y C", "tags": "0001110101000000110010010001101100011110110111111000000001011011000101102221221221121121121221121121222211112222121212121211112221221111111122221111111111111111111111", "positions_angstrom": [[7.484, 8.54, 6.316], [7.099, 0.85, 6.304], [1.597, 6.34, 5.974], [5.461, 0.472, 12.007], [8.088, 5.123, 12.097], [8.363, 0.05, 11.647], [4.735, 9.194, 8.982], [1.931, 9.004, 11.773], [6.748, 2.186, 5.438], [0.313, 0.951, 11.173], [2.865, 2.581, 6.441], [6.34, 3.605, 7.548], [8.898, 7.745, 6.362], [1.711, 3.65, 6.004], [1.023, 4.974, 6.615], [5.766, 0.5, 7.204], [2.781, 4.976, 12.436], [7.097, 2.722, 11.715], [5.43, 6.338, 6.079], [4.28, 2.982, 5.801], [5.401, 4.648, 12.271], [6.027, 9.98, 8.454], [9.657, 0.68, 8.134], [9.867, 3.207, 11.531], [5.428, 6.012, 7.694], [2.886, 7.628, 7.93], [1.308, 4.886, 8.217], [3.966, 3.966, 11.932], [1.625, 6.255, 10.422], [9.919, 5.189, 6.423], [6.694, 0.116, 9.757], [0.177, 5.622, 12.517], [6.574, 5.019, 8.331], [10.076, 2.051, 8.929], [5.82, 3.424, 6.008], [1.617, 3.001, 10.218], [6.75, 10.226, 11.31], [3.712, 2.439, 12.512], [1.699, 6.119, 12.041], [6.456, 7.503, 5.65], [3.59, 1.206, 10.251], [9.81, 5.192, 10.043], [7.07, 8.876, 7.864], [2.112, 7.591, 12.595], [6.77, 4.244, 11.458], [6.615, 4.761, 9.916], [9.605, 4.792, 11.585], [3.887, 0.946, 11.844], [9.822, 10.207, 10.94], [3.097, 2.569, 8.04], [2.08, 8.963, 5.844], [1.762, 10.338, 6.675], [2.645, 7.499, 6.326], [8.332, 1.097, 7.324], [2.472, 10.2, 8.118], [7.482, 9.965, 5.504], [10.321, 6.966, 8.374], [2.529, 8.769, 10.298], [4.007, 6.961, 5.636], [0.574, 5.855, 9.282], [10.09, 2.224, 15.389], [2.395, 1.121, 5.92], [9.548, 10.053, 9.331], [3.972, 3.81, 10.296], [0.201, 0.15, 7.004], [9.241, 6.435, 7.253], [7.943, 5.784, 7.944], [0.176, 2.353, 10.416], [3.154, 8.936, 8.852], [0.275, 9.069, 11.611], [3.08, 2.629, 9.632], [5.884, 4.93, 5.352], [5.568, 4.056, 21.976], [5.57, 7.557, 21.969], [8.095, 0.563, 22.17], [7.957, 9.08, 18.592], [8.092, 7.561, 22.167], [4.311, 0.556, 23.553], [2.86, 2.441, 18.412], [9.561, 4.059, 23.565], [2.841, 7.553, 22.16], [1.366, 7.401, 18.338], [3.883, 7.323, 18.112], [0.32, 0.569, 21.972], [8.62, 3.614, 14.489], [1.52, 2.339, 20.283], [4.312, 4.054, 23.559], [7.707, 5.73, 18.302], [0.876, 0.756, 16.535], [5.601, 2.308, 23.933], [6.816, 2.442, 20.297], [0.317, 4.057, 21.982], [9.561, 7.56, 23.554], [2.633, 9.005, 18.259], [0.222, 3.917, 19.906], [3.162, 2.302, 23.988], [10.077, 10.023, 15.208], [9.996, 1.169, 18.0], [0.353, 9.311, 23.916], [2.015, 9.596, 16.501], [1.729, 9.307, 22.449], [0.319, 7.555, 21.971], [2.845, 0.56, 22.163], [3.162, 9.304, 23.974], [1.209, 5.802, 20.328], [0.316, 0.617, 19.833], [5.334, 4.04, 19.876], [9.034, 7.108, 18.97], [8.411, 5.815, 23.987], [9.564, 0.56, 23.557], [5.572, 0.567, 21.974], [1.725, 2.307, 22.462], [3.689, 4.217, 15.117], [5.601, 9.308, 23.921], [4.123, 2.481, 20.087], [6.977, 5.809, 22.458], [8.204, 2.328, 18.678], [8.093, 4.06, 22.179], [4.046, 4.273, 18.052], [3.163, 5.809, 23.985], [0.165, 7.682, 19.908], [6.98, 9.311, 22.457], [4.619, 1.584, 17.724], [9.557, 9.473, 19.752], [5.283, 7.598, 19.764], [7.303, 0.502, 18.378], [4.31, 7.554, 23.548], [1.725, 5.804, 22.461], [8.414, 9.31, 23.985], [2.745, 5.774, 18.75], [0.352, 5.811, 23.933], [6.977, 2.31, 22.464], [8.888, 8.952, 16.746], [6.646, 3.85, 18.25], [1.91, 0.553, 18.512], [5.903, 2.193, 14.642], [6.748, 9.142, 20.29], [6.685, 5.768, 20.187], [9.5, 2.214, 20.213], [2.165, 2.201, 16.482], [8.413, 2.309, 23.992], [5.601, 5.808, 23.925], [0.353, 2.306, 23.936], [2.842, 4.056, 22.176], [9.008, 2.855, 15.505], [8.384, 6.047, 14.542], [1.479, 4.89, 15.32], [6.594, 7.574, 18.226], [2.562, 4.498, 15.248], [6.62, 8.646, 11.789], [7.574, 5.673, 16.339], [4.226, 9.348, 19.527], [6.885, 8.587, 13.146], [7.074, 9.68, 13.732], [9.519, 7.882, 14.902], [8.167, 2.694, 16.47], [1.534, 4.111, 18.405], [5.437, 0.667, 19.684], [9.155, 4.31, 18.733], [7.455, 1.66, 13.599], [1.516, 9.25, 20.247], [2.822, 10.278, 12.351], [6.914, 7.439, 13.635], [4.085, 5.803, 20.207], [5.469, 3.073, 16.478], [9.505, 8.953, 15.607]]}, "run_times": ["melt and quench of 2 cells with the learned potential PET-MAD, 64 runs (166 atoms): 2,106 to 6,745 s each on 4 vCPUs (AMD EPYC, Intel Xeon).", "r²SCAN relaxation, 125 runs (166 atoms): 161 to 999 s each on 16 vCPUs (AMD EPYC, Intel Xeon).", "HSE06 single point, 4 runs (166 atoms): 435 to 1,223 s each on 16 vCPUs (AMD EPYC, Intel Xeon)."]}